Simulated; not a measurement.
{"formula": "Ni2HfSn", "space_group": "Fm-3m", "property": "sound speeds, the Debye temperature, and rough estimates of the thermal conductivity", "method": {"name": "Christoffel's equation for sound, starting from the crystal as relaxed in vdW-DF2", "program": "VASP 6.6.1", "run_in": "vdW-DF2", "by_quantity": ["Debye temperature, longitudinal speed of sound, transverse speed of sound: vdW-DF2, from the elastic constants"], "in_general": "The elastic constants, from strained cells in the ground state's own method, give the speeds and the Debye temperature. Cahill's model gives the conductivity of a glass, and Slack's formula a rough one for the crystal, with no scattering calculated and the anharmonicity guessed from Poisson's ratio. In our test on 51 measured crystals, with r²SCAN's elastic constants, Slack's was typically off by a factor of 2.6, either way. The ground state's own program gives the stresses. Our own scripts fit the elastic constants to them, and apply the published formulas."}, "structure": {"cell": {"a": 6.434}, "sites": [["Ni", "8c", 0.25, 0.25, 0.25], ["Hf", "4a", 0, 0, 0], ["Sn", "4b", 0.5, 0.5, 0.5]], "relaxed_in": "vdW-DF2", "starting_structure": "a measured one from the Crystallography Open Database"}, "values": {"longitudinal_sound_speed_of_a_polycrystal_in_km/s": 4.08, "shear_sound_speed_of_a_polycrystal_in_km/s": 1.84, "Debye_mean_of_the_sound_speeds_in_km/s": 2.04, "highest_sound_speed_in_any_direction_in_km/s": 4.38, "lowest_sound_speed_in_any_direction_in_km/s": 1.31, "acoustic_impedance_of_a_polycrystal_in_MRayl": 42.2, "Debye_temperature_from_the_elastic_constants_in_K": 238, "least_lattice_thermal_conductivity_at_300_K_by_Cahill's_model_in_W/(m_K)": 0.62, "lattice_thermal_conductivity_at_300_K_by_Slack's_formula_in_W/(m_K)": null}, "notes_on_the_results": {"notes": ["Sound, from the elastic constants by VASP's vdW-DF2: in a polycrystal 4.08 km/s lengthwise and 1.84 in shear, from a bulk modulus of 125 GPa, a shear modulus of 35.1 GPa and a density of 10.34 g/cm³. Its acoustic impedance is 42.2 MRayl.", "The three waves' speeds in km/s are 3.80, 2.31 and 2.31 along a. Over all directions they range from 1.31 to 4.38.", "Debye temperature: 238 K, from a mean speed of 2.04 km/s, which is over the single crystal's directions and weights the slowest waves most.", "Cahill's model gives 0.62 W/(m K) at 300 K for the conductivity that its lattice would have as a glass, which is roughly the least that it could have.", "In vdW-DF2 it is a metal, whose electrons carry and scatter heat, so Slack's estimate is left out."]}, "run_times": {"this_calculation": ["The learned potential PET-OMat, finite-difference Hessian to precondition DFT's relaxation, 2 runs (4 atoms): 8 s each on 4 vCPUs (AMD EPYC).", "VASP, vdW-DF2 relaxation in a fixed cell for the elastic constants, 2 runs (4 atoms, 16×16×16 k-mesh, 3 steps): 9.9 to 15 min each on 16 vCPUs.", "Together these used 6.7 vCPU-hours."]}}